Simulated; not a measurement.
{"formula": "TiRuSi", "space_group": "Ima2", "property": "Mössbauer parameters", "of": {"nucleus": "99Ru"}, "method": {"name": "r²SCAN", "program": "dft", "known_error": "In our tests its isomer shifts missed 11 measured ones by 0.06 mm/s on average, of a range of 1.9."}, "notes": ["The parameters are for atoms at rest. Velocities are for the γ ray of 89.4 keV. The coupling is eQVzz, for the excited level's tabulated quadrupole moment Q of +231 mb (Stone, IAEA, INDC(NDS)-0833, 2021). A site's number counts its element's sites in the structure's order.", "The isomer shift is against Ru metal, from the density at the nucleus by a straight line that is fitted to the measured shifts of 11 sites. Four of those are complex ions, which we calculated in salts of our own choice. We haven't compared this nucleus's calculated couplings with measured ones."], "caution": "The crystal's structure or ground state is in some doubt; see the notes after the results.", "structure": {"cell": {"a": 7.056, "b": 11.141, "c": 6.458}, "sites": [["Ti", "4b", 0.25, 0.004, 0], ["Ti", "4b", 0.25, 0.2238, 0.3526], ["Ti", "4b", 0.25, 0.6954, 0.8797], ["Ru", "4a", 0, 0, 0.3294], ["Ru", "8c", 0.035, 0.6263, 0.2071], ["Si", "4b", 0.25, 0.031, 0.5902], ["Si", "8c", 0.0072, 0.6675, 0.5786]], "relaxed_in": "r²SCAN", "starting_structure": "a measured one from the Crystallography Open Database"}, "values": {"sites": {"Ru1": {"isomer_shift_mm_per_s": -0.19, "quadrupole_coupling_mm_per_s": 0.47, "Vzz_1e21_V_per_m2": 6.02, "asymmetry": 0.18, "Vzz_axis": "at 44° to its shortest bond (to Si)"}, "Ru2": {"isomer_shift_mm_per_s": -0.17, "quadrupole_coupling_mm_per_s": 0.21, "Vzz_1e21_V_per_m2": 2.66, "asymmetry": 0.2, "Vzz_axis": "at 76° to its shortest bond (to Si)"}}, "mean_isomer_shift_mm_per_s": -0.18}, "ground_state": {"method": "r²SCAN", "program": "dft", "energy_above_hull_meV_per_atom": 0, "magnetic_order": "none"}, "notes_on_the_results": {"notes": ["By Löwdin's projections, Ru1's d orbitals hold 7.46 electrons, and dxy + dx²−y² − (dxz + dyz)/2 − dz² is −0.15, with z along the axis of Vzz; Ru2's d orbitals hold 7.45 electrons, and dxy + dx²−y² − (dxz + dyz)/2 − dz² is +0.03, with z along the axis of Vzz. These counts move charge from anions to cations, so they compare only between sites with like neighbours, and to about 0.03 electron. A positive imbalance makes Vzz more positive, but uneven p orbitals, which aren't counted, often outweigh it.", "The remaining notes are on the crystal's structure and ground state.", "Learned potentials relaxed some other structures of this formula and put them higher, and DFT didn't calculate them, so one may still be lower."]}, "run_times": {"this_property": ["r²SCAN single point with electric field gradients, 2 runs (18 atoms): 19 s (384 k-points) and 36 s (720 k-points) on 16 vCPUs (AMD EPYC).", "r²SCAN single point (18 atoms, 384 k-points): 31 s on 16 vCPUs (AMD EPYC).", "Together these used 23 vCPU-minutes."]}}